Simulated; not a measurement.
{"formula": "ScTaRu2", "space_group": "P4/mmm", "property": "relaxed structure and formation energy", "method": {"name": "r²SCAN", "program": "dft", "known_error": "On alloys and other crystals with few anions or none in our tests, it missed measured formation enthalpies by 0.05 eV per atom and volumes by 1.5% on average. Its competing phases and elements may have used one too. Put on one zero, their energies agreed within 0.13 meV per atom in nine of ten, but about one magnetic run in fifty ended in another state."}, "notes": ["A learned potential took the relaxation's first steps, and DFT finished it. No distortion of lower symmetry was looked for, except any that an order of spins or orbitals brings, so the crystal may be unstable against one.", "The values with spin–orbit coupling rest on a further run, with no atom moved. All the others leave it out.", "The hull is built from a list of measured and predicted phases of these elements, in the same method. Most of those were relaxed by a learned potential and then loosely by DFT, which in a few left the potential's cell as it was.", "In our tests the cohesive energies of 22 transition metals missed by 0.4 eV per atom on average, and a compound carries its elements' errors in proportion.", "The states at the Fermi level are averaged over about 0.1 eV.", "The formation energy is relative to hcp Sc (ferromagnetic in r²SCAN, unlike the real metal; the moments lower that metal by about 40 meV per Sc atom), bcc Ta and hcp Ru."], "caution": "Some of these results are doubtful; see the notes after them.", "values": {"formation_energy_eV_per_atom": -0.676, "energy_above_hull_meV_per_atom": 0, "cohesive_energy_eV_per_atom": 6.82, "band_gap_eV": 0.0, "states_at_fermi_level_per_eV_per_atom": 0.18, "unenhanced_sommerfeld_coefficient_mJ_per_K2_per_mol_of_atoms": 0.42, "density_g_per_cm3": 11.09, "volume_Å3_per_atom": 16.02, "magnetic_order": "none", "formation_energy_with_spin_orbit_eV_per_atom": -0.68, "band_gap_with_spin_orbit_eV": 0.0, "states_at_fermi_level_with_spin_orbit_per_eV_per_atom": 0.17, "dimensions_of_bonding": 3, "is_polar": false, "nearest_neighbours_Å": {"Ta–Ru": 2.71, "Sc–Ru": 2.8}, "neighbours": {"Sc": "8 Ru at 2.80 Å, 4 Sc at 3.16 Å and 2 Ta at 3.20 Å", "Ta": "8 Ru at 2.71 Å, 4 Ta at 3.16 Å and 2 Sc at 3.20 Å", "Ru": "4 Ta at 2.71 Å, 4 Sc at 2.80 Å and 5 Ru (1 at 3.04 and 4 at 3.16 Å)"}, "lowest_mixture_of_other_formulas": [{"formula": "Sc2TaRu3", "space_group": "Cmmm", "share_of_atoms": 0.75, "formation_energy_eV_per_atom": -0.687, "structure_is_by_analogy": true}, {"formula": "TaRu", "space_group": "P2/m", "share_of_atoms": 0.25, "formation_energy_eV_per_atom": -0.429, "structure_is_from": "our own calculations"}], "energy_above_that_mixture_meV_per_atom": -54}, "structure": {"cell": {"a": 3.165, "c": 6.397}, "sites": [["Sc", "1a", 0, 0, 0], ["Ta", "1b", 0, 0, 0.5], ["Ru", "2h", 0.5, 0.5, 0.2623]], "relaxed_in": "r²SCAN", "before_relaxation": {"source": "a calculated one from the Open Quantum Materials Database", "space_group": "P4/mmm", "cell": {"a": 3.176, "c": 6.415}, "sites": [["Sc", "1a", 0, 0, 0], ["Ta", "1b", 0, 0, 0.5], ["Ru", "2h", 0.5, 0.5, 0.2611]]}}, "notes_on_the_results": {"notes": ["Another structure of this formula, one from the Materials Project in space group Fm-3m, lies 3 meV per atom below the crystal, which counts as a tie, and has nearly the same volume.", "The relaxed crystal is itself among the listed phases, one from OQMD.", "No lower state came from starting with parallel spins.", "Its electrons could fill whole bands, but these overlap the next by at least 1.13 eV."]}, "run_times": {"relaxation_and_ground_state": ["The learned potential PET-MAD, first guess at the structure, which DFT may not use (4 atoms): 10 s on 4 vCPUs (Intel Xeon).", "r²SCAN single point, 4 runs (4 atoms): from 6 s (128 k-points, spin-polarised) to 9 s (486 k-points, spin-polarised, light settings) on 4 vCPUs (AMD EPYC), summing to 29 s.", "r²SCAN relaxation (4 atoms, 576 k-points, 6 steps): 10 s on 4 vCPUs (AMD EPYC).", "r²SCAN relaxation (4 atoms, 3,150 k-points, 6 steps): 11 s on 16 vCPUs (AMD EPYC).", "r²SCAN single point with band energies (4 atoms, 648 k-points, bands at 306 k-points): 12 s on 4 vCPUs (AMD EPYC).", "r²SCAN single point with density of states (4 atoms, 2,250 k-points): 14 s on 4 vCPUs (AMD EPYC).", "r²SCAN+SOC single point with density of states (4 atoms, 2,250 k-points): 12 s on 16 vCPUs (AMD EPYC).", "Together these used 11 vCPU-minutes."]}}